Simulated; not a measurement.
{"formula": "BaPt2Sb2", "space_group": "C2/m", "property": "surface energy and work function", "of": {"face": "(1 1 -1)", "termination": "half a plane of Ba, with Pt at 0.94 Å beneath it as cut"}, "method": {"name": "r²SCAN on a slab", "program": "dft", "known_error": "In our r²SCAN tests, work functions were 0.2 eV too low on average and up to 0.7 (37 faces of 16 crystals), and five elements' mean surface energies within 21% of measurement; compounds' are untested."}, "notes": ["The surface stress is rough: in our test on one face of a metal, it went from 0.8 to 1.9 N/m with the mesh and the thickness.", "The cut leaves half of one plane on each side, and a face that ends in a whole plane can have very different values.", "The cut breaks 14.5 Ba–Pt (3.37 to 3.71 Å), 14.5 Ba–Sb (3.54 to 3.76 Å), 7.2 Pt–Sb (2.71 to 2.72 Å) and 1.8 Pt–Pt (2.90 Å) bonds per nm², for the two new faces together.", "The slab is bare and stoichiometric. A learned potential (PET-OMat) chose its cut and starting positions, from which r²SCAN relaxed it, with its middle held. A reconstruction may have been missed, and no other thickness was tried.", "The values leave out spin–orbit coupling."], "caution": "Some of these results are doubtful; see the notes after them.", "values": {"surface_energy_J_per_m2": 0.73, "work_function_eV": 2.72, "tensile_surface_stress_averaged_over_directions_N_per_m": 1.1, "outer_atoms_move_out_from_slab_middle_A": {"Ba": {"least": -0.33, "greatest": -0.15}}}, "structure": {"cell": {"a": 6.792, "b": 6.809, "c": 10.544, "beta": 91.49}, "sites": [["Ba", "4i", 0.2452, 0, 0.2459], ["Pt", "4g", 0, 0.2126, 0], ["Pt", "4i", 0.2532, 0, 0.6198], ["Sb", "4h", 0, 0.2502, 0.5], ["Sb", "4i", 0.2769, 0, 0.8805]], "relaxed_in": "r²SCAN", "starting_structure": "a calculated one from the Open Quantum Materials Database", "slab": {"atoms": 60, "thickness_A": 13.2, "surface_cell": {"a": 9.62, "b": 12.39, "gamma": 68.2}}}, "ground_state": {"method": "r²SCAN", "program": "dft", "energy_above_hull_meV_per_atom": 0, "magnetic_order": "none"}, "notes_on_the_results": {"notes": ["Relaxing forms new Pt–Pt bonds of 2.89 Å in place of severed ones.", "It moves Pt atoms by up to 1.0 Å, so the values are of a face that has rearranged, and may no longer end as it was cut.", "Another cut of this face gives 0.72 J/m², as the mean of its two sides.", "Another cut of this face, which the learned potential puts about as low or lower, wasn't calculated to the end or failed a check."]}, "run_times": {"this_property": ["The learned potential PET-OMat, first guess at the structure, which DFT may not use (10 atoms): 8 s on 4 vCPUs (AMD EPYC).", "The learned potential PET-OMat, screening and relaxations of candidate slabs, 4 runs (at most 112 atoms): from 26 s (1 face) to 5.3 min (14 faces) on 16 vCPUs, summing to 7.7 min.", "r²SCAN relaxation in a fixed cell, 7 runs (cell with vacuum): from 50 s (10 atoms, 64 k-points, 4 steps) to 2.9 min (60 atoms, 12 k-points, 10 steps) on 16 vCPUs (AMD EPYC), summing to 11 min.", "r²SCAN single point, 12 runs: from 28 s (10 atoms, 144 k-points, cell with vacuum) to 3.2 min (60 atoms, 30 k-points, cell with vacuum) on 16 vCPUs (AMD EPYC), summing to 16 min.", "Together these used 9.4 vCPU-hours.", "These runs were for 7 cuts of its faces together."]}}